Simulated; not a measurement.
{"formula": "CsLaVSe4", "space_group": "P2_1/m", "property": "Bader charges", "method": {"name": "r²SCAN+rVV10, with Bader's analysis of the density", "program": "our DFT code", "known_error": "In our tests on over 100 crystals, our DFT code's and VASP's mean charges of an element differed by 0.01 e in the median, and by about 0.3 e at most, in perchlorates, where our DFT code's match a calculation with all the electrons."}, "notes": ["A Bader charge is not an oxidation state: in a salt it's usually smaller, and in an alloy it also counts how the atoms share the space.", "Our own script averages the atoms' charges, and gives any maximum of the density on a bond between two like atoms of a non-metal or metalloid to those atoms.", "The remaining notes are on the crystal's structure and ground state.", "r²SCAN+rVV10 can choose the wrong magnetic order, or give one to a crystal that really has none."], "caution": "The crystal's structure or ground state is in some doubt; see the notes after the results.", "values": {"mean_charges_e": {"Cs": 0.82, "La": 1.85, "V": 1.39, "Se": -1.01}, "mean_basin_volumes_Å3": {"Cs": 39.0, "La": 22.4, "V": 11.1, "Se": 37.4}}, "structure": {"cell": {"a": 6.906, "b": 7.01, "c": 9.729, "beta": 108.94}, "sites": [["Cs", "2e", 0.2404, 0.25, 0.4391], ["La", "2e", 0.2765, 0.25, 0.9561], ["V", "2e", 0.7202, 0.25, 0.8287], ["Se", "2e", 0.9085, 0.25, 0.0715], ["Se", "2e", 0.9066, 0.25, 0.6718], ["Se", "4f", 0.4846, 0.503, 0.7886]], "relaxed_in": "r²SCAN+rVV10", "starting_structure": "a calculated one from the Alexandria database"}, "ground_state": {"method": "r²SCAN+rVV10", "program": "our DFT code", "energy_above_hull_meV_per_atom": 62, "magnetic_order": "ferromagnetic", "kind_of_order_is_decided_in_this_method": false}, "notes_on_the_results": {"notes": ["The remaining notes are on the crystal's structure and ground state.", "The magnetic order is undecided, since the lowest states are too close to rank with confidence.", "The gap depends on the order: in r²SCAN+rVV10 and on the same k-points, another state, with opposed spins and no net moment, has a gap that is 0.09 eV wider.", "Calculated moments can open a gap as narrow as this crystal's in one that is really a metal, as r²SCAN's do in TaSe₂, though a real gap may also be wider."]}, "run_times": {"this_property": ["Our DFT code, r²SCAN+rVV10 single point with Bader charges (14 atoms, 96 k-points, spin-polarised): 90 s on 16 vCPUs (Intel Xeon)."]}}